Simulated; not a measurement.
{"formula": "Sr2ScMoO6", "space_group": "P-1", "property": "orbital make-up of the electronic states", "method": {"name": "r²SCAN+U (U = 2.7 eV on Mo), with Löwdin's projections of the states", "program": "our DFT code", "known_error": "In our tests on eleven compounds of Cr to Ni, VASP's U, which acts on other orbitals than our DFT code's, gave the d states 1 to 9 points more of the valence edge, in one made the lowest empty state another band's, and moved the d states' centre up by up to 0.4 eV and the anion's p down by up to 0.6 in the five where those were compared, while another choice of orbitals often changes a share by 10 to 60% of itself."}, "notes": ["Our DFT code projects the states on free atoms' orbitals, made orthogonal by Löwdin's method, and our own script averages over energy, so counts and shares are approximate.", "A shell's centre is the mean energy of the middle 80% of its filled states, over all its element's atoms, and its marks are the means around their 10% and 90% points. Its count includes its share of the bonds, so a formally empty shell has one too.", "What a shell has below the lowest energy that is counted, as in the 2s bands of N, O and F, is left out, so its count can be short.", "Energies are from the valence-band top, and states are counted down to −12 eV. A shell may have gaps between its marks, so its centre is a mean and needn't be a level. Weight in a distant band can pull a mark far out, and the centre too.", "The U lowers the filled states of the shell that it acts on and raises the empty ones, so these figures depend on its size.", "The shares of the highest filled and the lowest empty state are means over any states that are degenerate with them. Those within 0.3 eV can differ, since a flatter band nearby can outweigh that state.", "The rest of the states lies in shells that aren't named, such as most elements' outer s, or in no orbital, as between the atoms. Most metals' empty p shells aren't projected on, so their neighbours' counts and shares take in part of that weight.", "The empty d shell of Sr is projected on for the shares, and not for the counts.", "The d shells of Sr and Sc are wide enough to take in part of the neighbours' states, so their weight in the filled states can be too high.", "The remaining notes are on the crystal's structure and ground state.", "The gap in r²SCAN+U may be too narrow, but a U on Mo or W can also open a gap in a crystal that is really a metal.", "r²SCAN+U can choose the wrong magnetic order, or give one to a crystal that really has none.", "A U can give moments to a compound with one d electron that really has none, as it does the metal SrVO₃, and VO₂, whose ions really pair.", "With a U, an order of the d orbitals can distort a crystal far more than it really does."], "caution": "The crystal's structure or ground state is in some doubt; see the notes after the results.", "structure": {"cell": {"a": 5.636, "b": 5.644, "c": 5.658, "alpha": 119.3, "beta": 118.97, "gamma": 91.26}, "sites": [["Sr", "2i", 0.2431, 0.7513, 0.4932], ["Sc", "1a", 0, 0, 0], ["Mo", "1e", 0.5, 0.5, 0], ["O", "2i", 0.2139, 0.7048, 0.9982], ["O", "2i", 0.2278, 0.2248, 0.509], ["O", "2i", 0.3254, 0.2499, 0.0494]], "relaxed_in": "r²SCAN+U (U = 2.7 eV on Mo)", "starting_structure": "a calculated one from the Open Quantum Materials Database"}, "values": {"filled_shells": {"Sc 3d": {"electrons_per_atom": 1.3, "centre_eV": -4.05, "lower_mark_eV": -5.8, "upper_mark_eV": -2.4}, "Mo 4d": {"electrons_per_atom": 3.5, "centre_eV": -5.0, "lower_mark_eV": -6.1, "upper_mark_eV": -0.9}, "O 2p": {"electrons_per_atom": 5.1, "centre_eV": -3.53, "lower_mark_eV": -5.6, "upper_mark_eV": -2.0}}, "shares_within_0.3_eV_of_the_valence_band_top_percent": {"Mo 4d": 46, "O 2p": 43, "Sr 4d": 4, "Sc 3d": 3, "the rest": 3}, "shares_within_0.3_eV_of_the_conduction_band_bottom_percent": {"Mo 4d": 63, "O 2p": 16, "Sc 3d": 14, "Sr 4d": 4, "the rest": 3}, "shares_of_the_highest_filled_state_percent": {"O 2p": 47, "Mo 4d": 45, "Sr 4d": 4, "Sc 3d": 2, "the rest": 3}, "shares_of_the_lowest_empty_state_percent": {"Mo 4d": 63, "Sc 3d": 17, "O 2p": 14, "Sr 4d": 3, "the rest": 2}}, "ground_state": {"method": "r²SCAN+U", "program": "our DFT code", "energy_above_hull_meV_per_atom": 0, "magnetic_order": "antiferromagnetic"}, "notes_on_the_results": {"notes": ["The remaining notes are on the crystal's structure and ground state.", "The crystal's relaxation began in space group Fm-3m with 10 atoms in the primitive cell, and didn't keep that symmetry.", "The electrons with a U may settle in several states, and this is the lowest that a search found in this cell."]}, "run_times": {"this_property": ["Our DFT code, r²SCAN+U single point with density of states, 2 runs (20 atoms, 100 k-points, 700-point k-mesh for the density of states, spin-polarised): 3.8 to 4.2 min each on 16 vCPUs (Intel Xeon).", "Of these, the runs added for the analysis of the shells (methods run: r²SCAN+U) used 60 vCPU-minutes.", "Of these, the runs added for the analysis of the band edges (methods run: r²SCAN+U) used 67 vCPU-minutes.", "A calculation may also rest on runs that weren't added for it."]}}